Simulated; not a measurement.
{"formula": "Zn7Ga4Al", "space_group": "P-3m1", "property": "plasma frequency and Fermi velocity", "method": {"name": "r²SCAN", "program": "The DFT code and BoltzTraP2 26.3.1", "known_error": "In our tests on 28 metals, its plasma frequencies missed the measured ones by 13% in the median and were mostly too high, most of all in the magnets Fe and FeSn, at 1.7 and 2.6 times the measured."}, "notes": ["BoltzTraP2 interpolated the bands from 6389 irreducible k-points. The sums over the Fermi surface are at 300 K, without spin–orbit coupling. The plasma frequency is Drude's, unscreened. All electrons are taken to have one mean free path λ, which isn't calculated. Correlations that make electrons heavier are left out."], "values": {"plasma_frequency_eV": 9.93, "rms_fermi_velocity_1e5_m_per_s": 14.8, "resistivity_times_mean_free_path_1e-16_ohm_m2": 7.72, "lowest_plasma_frequency_eV": 8.97, "highest_plasma_frequency_eV": 10.37, "resistivity_times_mean_free_path_along_best_axis_1e-16_ohm_m2": 7.05, "resistivity_times_mean_free_path_along_worst_axis_1e-16_ohm_m2": 9.53}, "structure": {"cell": {"a": 2.885, "c": 25.829}, "sites": [["Zn", "1a", 0, 0, 0], ["Zn", "2c", 0, 0, 0.2479], ["Zn", "2d", "1/3", "2/3", 0.1684], ["Zn", "2d", "1/3", "2/3", 0.4167], ["Ga", "2d", "1/3", "2/3", 0.6678], ["Ga", "2d", "1/3", "2/3", 0.9158], ["Al", "1b", 0, 0, 0.5]], "relaxed_in": "r²SCAN", "starting_structure": "a calculated one from the Alexandria database"}, "ground_state": {"method": "r²SCAN", "program": "dft", "energy_above_hull_meV_per_atom": 71, "magnetic_order": "none"}, "notes_on_the_results": {"notes": ["The plasma frequency is 10.37 eV in the ab plane and 8.97 along c, with a root mean square of 9.93. On their own k-mesh, these sums have 0.27 states per eV and atom at the Fermi level.", "The resistivity times λ is 7.05 × 10⁻¹⁶ Ω m² in the ab plane and 9.53 along c, with a harmonic mean of 7.72."]}, "run_times": {"this_property": ["r²SCAN single point with band energies, 20 runs (12 atoms, 392 k-points): from 8 s (bands at 60 k-points) to 35 s (bands at 843 k-points) on 16 vCPUs (AMD EPYC), summing to 7.3 min.", "BoltzTraP2, band interpolation and Boltzmann transport, 5 runs (12 atoms): from 17 s (12 bands, 362 irreducible k-points) to 45 s (13 bands, 2,114 irreducible k-points) on 4 vCPUs (Intel Xeon), summing to 2.1 min.", "BoltzTraP2, band interpolation and Boltzmann transport (12 atoms, 13 bands, 6,389 irreducible k-points): 2.9 min on 32 vCPUs (Intel Xeon).", "Together these used 3.6 vCPU-hours."]}}